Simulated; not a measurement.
{"material": "amorphous SiO₂/largely crystalline HfO₂ with an oxide layer of 50% Pr and 50% W", "family": "dipole layers between amorphous silica and largely crystalline hafnia", "design": {"dopant": "Pr", "codopant": "W", "share": 50}, "added_cations_1e14_per_cm2": {"Pr": 3.63, "W": 3.63}, "method": "Learned potentials made this structure. NEP89 quenched the two films, and PET-MAD relaxed them, and then, with every mass set to 25 u, melted the middle of the stack at 5000 K, held it at 3200 K for 4.5 ps, cooled it to 1400 K in 9 ps and then to 100 K, and relaxed it. r²SCAN in our DFT code at 500 eV (PAW, Γ point, dipole correction) then relaxed it for up to 12 steps, towards 0.12 eV/Å. Atoms tagged 0 stayed where the potentials put them, and those tagged 2 moved as one body. The undoped stacks' and crystalline oxides' values were calculated beforehand in our DFT code, with the same PAW files. A threshold shift is the vacuum step of a blank, which is the same stack with a layer of HfO₂, less this stack's. The learned potential is poor for open 4f shells, so it melted La in place of Pr, and only the DFT relaxation tells the two apart. There Pr is trivalent, with its 4f electrons held in the core, so their levels are left out of the gap.", "check_against_measurements": "This method missed its check: for six elements, differences between mean shifts were 0.32 V off, where 0.25 was allowed and predicting no change gives 0.44. That supports a large change's direction, and not its size. The other quantities are unchecked. No measured shift was compared for Pr. No measured shift was compared for W.", "limits": "There is no silicon channel, gate metal or fixed charge, and the layer was put at the interface by hand. The potentials have no explicit long-range electrostatics. PET-MAD's energies favour large dipoles more than r²SCAN's do, so it probably exaggerates differences between layers. The slab's free faces can set its gap. The melt's height is fixed by an assumed volume for each oxide, which the added thickness mostly repeats.", "note": "This is one small glass. Its step scatters from glass to glass by 0.6 to 1.2 V, depending on the layer, so only the mean of many is a prediction. A state's shares are as our DFT code divides it among the atoms, and another division would give other shares.", "caution": "Some of these results are doubtful; see the notes after them.", "zero_of_the_shifts": "The blank only adds HfO₂ to HfO₂, which should shift nothing, yet its vacuum step lies 0.26 ± 0.05 V from that of the stack with no layer, for an unknown cause. So the zero of these shifts is unsure by about that much, and those from the blank were mostly more negative than the measured ones.", "threshold_shift_of_all_cells_V": {"mean": -0.408, "standard_error": 0.081, "cells": 127, "mean_from_the_stack_with_no_layer": -0.145}, "r2SCAN": {"vacuum_step_hafnia_less_silica_eV": -2.149, "slab_gap_eV": 2.97, "highest_filled_state_shares": {"O": 0.94, "Si": 0.03, "Hf": 0.01, "W": 0.0, "Pr": 0.02}, "lowest_empty_state_shares": {"O": 0.4, "Si": 0.0, "Hf": 0.02, "W": 0.53, "Pr": 0.04}, "threshold_shift_V": 0.859, "largest_force_left_eV_per_angstrom": 0.104, "dopants": {"Pr": {"effective_coordination_number": 5.89, "oxygen_bond_angstrom": 2.402, "share_of_its_oxygens_on_Si": 0.44, "share_of_its_oxygens_on_Hf": 0.32}, "W": {"effective_coordination_number": 4.31, "oxygen_bond_angstrom": 1.826, "share_of_its_oxygens_on_Si": 0.28, "share_of_its_oxygens_on_Hf": 0.39}}, "Si_O_Si_bridges": 42, "oxygens_on_one_Si": 12, "O_O_bonds": 0}, "structure_from_the_learned_potentials": {"cell_angstrom": [10.5, 10.5, 30.0], "elements": "O O O Si O Si Si Si Si O O O Si O O Si O O Si O Si O O Si O Si O Si O Si O O O O O Si O O Si O Si O O O O O O Si O O O O O O O Si O Si Si Si Si O Si O O O O O Si O O O O Hf O Hf Hf O O O O O O O O O Hf Hf O O O Hf O Hf O O O O Hf O Hf O O O Hf O Hf Hf O O O O Hf Hf Hf O Hf Hf O Hf O O O Hf Hf Hf O O O Hf O Hf O O O O O O O O Hf O O O O W O O W O O Pr O O O O W O O W O Pr O O Pr O O Pr O O", "tags": "10100111100101111100001100001000111111010101001000010001111010110101010022122122122221112121112222212211211121221221111211112212122111212111122211111111111111111111111111", "positions_angstrom": [[4.395, 3.68, 12.248], [8.64, 5.703, 7.643], [1.957, 9.724, 9.18], [5.654, 4.928, 6.833], [6.681, 10.021, 8.942], [6.12, 1.024, 9.245], [1.741, 3.266, 13.789], [3.389, 4.843, 11.896], [1.527, 4.758, 9.371], [6.353, 4.644, 8.279], [8.553, 8.902, 7.524], [1.452, 2.187, 12.583], [1.719, 0.686, 8.624], [8.54, 0.607, 12.106], [9.412, 6.03, 11.665], [9.539, 10.025, 11.411], [4.832, 0.784, 10.158], [0.538, 10.365, 11.764], [2.967, 1.622, 6.054], [2.766, 3.223, 5.744], [8.082, 9.222, 9.022], [2.188, 3.916, 8.112], [7.997, 7.8, 9.869], [1.723, 0.981, 11.547], [8.873, 7.211, 5.495], [7.969, 4.474, 8.489], [9.904, 9.843, 5.483], [2.728, 4.519, 6.697], [0.506, 3.426, 14.84], [0.227, 0.651, 6.024], [0.451, 7.987, 6.865], [4.494, 1.259, 5.561], [8.893, 3.228, 11.913], [9.214, 10.057, 9.836], [8.172, 4.644, 10.028], [2.627, 8.306, 9.559], [1.576, 1.557, 10.007], [6.929, 6.898, 12.075], [8.563, 2.838, 6.102], [3.089, 0.159, 11.821], [8.208, 5.837, 6.072], [7.187, 1.885, 10.189], [2.876, 1.287, 7.649], [6.72, 2.041, 12.933], [8.455, 3.114, 7.715], [5.592, 3.574, 5.967], [2.754, 4.923, 10.404], [9.53, 8.482, 6.311], [0.432, 0.506, 7.64], [6.58, 5.996, 6.024], [1.726, 0.815, 5.362], [1.765, 7.623, 10.727], [4.114, 5.325, 6.958], [0.811, 6.047, 8.651], [7.326, 1.817, 5.686], [8.328, 7.28, 11.371], [5.541, 9.548, 12.173], [4.42, 10.01, 11.106], [3.261, 9.177, 14.662], [1.43, 6.865, 7.399], [7.768, 2.041, 11.721], [1.761, 5.754, 6.248], [9.413, 4.491, 11.028], [0.29, 4.15, 10.274], [8.563, 4.352, 5.416], [4.121, 6.287, 12.188], [5.712, 1.647, 7.8], [4.095, 8.724, 10.154], [5.797, 2.002, 6.229], [9.147, 8.554, 12.084], [2.737, 7.598, 8.029], [9.898, 2.016, 5.72], [8.249, 3.056, 22.824], [9.722, 10.055, 24.209], [0.934, 1.108, 16.326], [9.724, 3.055, 24.209], [1.885, 8.305, 23.106], [9.745, 8.453, 20.519], [0.518, 4.803, 24.576], [2.998, 6.555, 22.821], [1.12, 2.615, 18.765], [5.719, 6.557, 22.627], [8.577, 1.306, 24.637], [3.326, 4.805, 24.635], [8.247, 6.558, 22.825], [9.686, 10.105, 18.583], [5.625, 2.937, 20.41], [10.404, 6.735, 16.844], [0.518, 8.306, 24.579], [6.931, 1.37, 20.954], [5.718, 10.055, 22.628], [5.579, 6.652, 20.48], [6.864, 2.976, 18.826], [0.463, 6.666, 20.484], [0.472, 3.054, 22.621], [5.766, 1.305, 24.584], [3.0, 3.055, 22.821], [8.578, 8.307, 24.638], [4.472, 3.054, 24.211], [1.943, 10.265, 18.997], [7.136, 1.306, 23.113], [3.325, 1.306, 24.634], [6.957, 8.234, 20.977], [4.469, 1.102, 20.331], [7.137, 4.806, 23.111], [9.536, 4.768, 17.335], [2.831, 1.586, 19.204], [0.507, 10.042, 20.437], [0.469, 10.054, 22.622], [6.549, 4.77, 20.849], [0.47, 6.556, 22.622], [8.579, 4.808, 24.636], [8.249, 8.192, 19.213], [7.134, 8.307, 23.114], [1.887, 4.804, 23.106], [0.306, 6.607, 14.988], [0.318, 3.122, 16.81], [5.726, 10.01, 20.459], [1.279, 4.81, 20.927], [4.469, 10.055, 24.212], [9.728, 1.155, 20.626], [9.069, 3.447, 19.85], [0.602, 8.832, 16.732], [8.042, 4.83, 18.825], [1.886, 1.306, 23.105], [9.723, 6.556, 24.209], [9.123, 6.146, 19.851], [5.767, 4.804, 24.581], [9.269, 1.85, 17.432], [4.47, 6.554, 24.211], [5.722, 3.054, 22.627], [8.33, 1.398, 19.203], [6.801, 6.579, 18.889], [4.998, 4.187, 16.831], [3.325, 8.305, 24.633], [3.938, 3.39, 19.298], [0.518, 1.306, 24.577], [6.088, 1.039, 16.002], [1.703, 8.288, 20.945], [1.744, 1.413, 20.998], [0.339, 3.008, 20.572], [2.997, 10.056, 22.822], [8.246, 10.056, 22.825], [5.766, 8.305, 24.586], [4.047, 5.928, 19.367], [5.519, 7.012, 13.36], [1.833, 9.223, 14.019], [6.475, 8.108, 14.425], [4.57, 0.27, 16.598], [3.558, 1.574, 17.21], [2.056, 4.73, 12.959], [1.217, 7.275, 12.962], [7.286, 10.061, 19.155], [2.097, 4.241, 17.178], [4.988, 9.922, 18.115], [3.93, 7.785, 14.152], [3.686, 4.895, 17.742], [4.518, 8.418, 20.328], [8.97, 10.247, 15.537], [10.211, 10.382, 16.77], [4.394, 10.411, 14.61], [3.01, 8.184, 18.497], [3.548, 6.462, 16.922], [5.763, 5.545, 14.242], [5.16, 3.201, 14.345], [3.289, 9.291, 16.324], [8.765, 7.639, 17.387], [6.913, 10.297, 13.945], [1.087, 6.766, 18.561], [3.038, 2.846, 14.618]]}, "structure_after_r2SCAN": {"cell_angstrom": [10.5, 10.5, 30.0], "elements": "O O O Si O Si Si Si Si O O O Si O O Si O O Si O Si O O Si O Si O Si O Si O O O O O Si O O Si O Si O O O O O O Si O O O O O O O Si O Si Si Si Si O Si O O O O O Si O O O O Hf O Hf Hf O O O O O O O O O Hf Hf O O O Hf O Hf O O O O Hf O Hf O O O Hf O Hf Hf O O O O Hf Hf Hf O Hf Hf O Hf O O O Hf Hf Hf O O O Hf O Hf O O O O O O O O Hf O O O O W O O W O O Pr O O O O W O O W O Pr O O Pr O O Pr O O", "tags": "10100111100101111100001100001000111111010101001000010001111010110101010022122122122221112121112222212211211121221221111211112212122111212111122211111111111111111111111111", "positions_angstrom": [[4.546, 3.953, 12.121], [8.64, 5.703, 7.643], [1.933, 9.733, 9.184], [5.654, 4.928, 6.833], [6.681, 10.021, 8.942], [6.145, 1.037, 9.237], [1.863, 3.463, 13.636], [3.489, 5.068, 11.769], [1.558, 4.782, 9.362], [6.353, 4.644, 8.279], [8.553, 8.902, 7.524], [1.646, 2.324, 12.48], [1.719, 0.686, 8.624], [8.465, 0.613, 12.067], [9.416, 6.058, 11.664], [9.55, 10.099, 11.376], [4.896, 0.8, 10.213], [0.506, 10.565, 11.734], [2.967, 1.622, 6.054], [2.766, 3.223, 5.744], [8.082, 9.222, 9.022], [2.188, 3.916, 8.112], [8.015, 7.822, 9.9], [1.774, 1.061, 11.503], [8.873, 7.211, 5.495], [7.969, 4.474, 8.489], [9.904, 9.843, 5.483], [2.728, 4.519, 6.697], [0.536, 3.605, 14.575], [0.227, 0.651, 6.024], [0.451, 7.987, 6.865], [4.494, 1.259, 5.561], [8.938, 3.235, 11.882], [9.213, 10.092, 9.806], [8.219, 4.653, 10.018], [2.625, 8.319, 9.523], [1.632, 1.609, 9.964], [7.03, 7.124, 12.22], [8.563, 2.838, 6.102], [3.076, 0.118, 11.767], [8.208, 5.837, 6.072], [7.212, 1.934, 10.143], [2.876, 1.287, 7.649], [6.712, 2.143, 12.875], [8.455, 3.114, 7.715], [5.592, 3.574, 5.967], [2.845, 5.036, 10.289], [9.53, 8.482, 6.311], [0.432, 0.506, 7.64], [6.58, 5.996, 6.024], [1.726, 0.815, 5.362], [1.747, 7.648, 10.669], [4.114, 5.325, 6.958], [0.811, 6.047, 8.651], [7.326, 1.817, 5.686], [8.4, 7.35, 11.406], [5.495, 9.439, 12.151], [4.422, 9.989, 11.06], [3.139, 9.5, 14.472], [1.43, 6.865, 7.399], [7.776, 2.093, 11.674], [1.761, 5.754, 6.248], [9.455, 4.527, 11.025], [0.357, 4.188, 10.319], [8.563, 4.352, 5.416], [4.137, 6.555, 12.021], [5.712, 1.647, 7.8], [4.105, 8.75, 10.064], [5.797, 2.002, 6.229], [9.28, 8.613, 12.049], [2.737, 7.598, 8.029], [9.898, 2.016, 5.72], [8.121, 3.259, 22.478], [9.595, 10.258, 23.862], [0.902, 1.292, 16.059], [9.597, 3.258, 23.862], [1.758, 8.508, 22.759], [9.634, 8.648, 20.173], [0.391, 5.006, 24.23], [2.871, 6.758, 22.475], [1.029, 2.816, 18.451], [5.592, 6.76, 22.281], [8.45, 1.51, 24.291], [3.199, 5.008, 24.289], [8.12, 6.762, 22.478], [9.608, 10.308, 18.255], [5.532, 3.142, 20.07], [10.296, 6.889, 16.571], [0.39, 8.509, 24.233], [6.83, 1.566, 20.605], [5.591, 10.259, 22.281], [5.473, 6.867, 20.144], [6.756, 3.164, 18.47], [0.339, 6.862, 20.147], [0.344, 3.258, 22.274], [5.639, 1.508, 24.238], [2.873, 3.259, 22.474], [8.45, 8.511, 24.291], [4.345, 3.257, 23.865], [1.842, 10.485, 18.679], [7.008, 1.51, 22.766], [3.198, 1.509, 24.288], [6.847, 8.447, 20.634], [4.354, 1.344, 20.086], [7.01, 5.009, 22.764], [9.421, 4.937, 17.023], [2.748, 1.8, 18.918], [0.393, 10.247, 20.088], [0.342, 10.257, 22.275], [6.452, 4.977, 20.51], [0.342, 6.759, 22.276], [8.451, 5.011, 24.29], [8.136, 8.383, 18.867], [7.006, 8.51, 22.768], [1.76, 5.007, 22.759], [0.197, 6.717, 14.751], [0.244, 3.304, 16.51], [5.608, 10.225, 20.088], [1.155, 5.008, 20.605], [4.342, 10.258, 23.865], [9.618, 1.359, 20.274], [8.948, 3.645, 19.51], [0.58, 8.975, 16.51], [7.918, 5.023, 18.483], [1.759, 1.509, 22.758], [9.596, 6.759, 23.862], [9.01, 6.342, 19.502], [5.64, 5.008, 24.235], [9.185, 2.021, 17.081], [4.343, 6.757, 23.865], [5.594, 3.258, 22.28], [8.232, 1.594, 18.84], [6.684, 6.786, 18.55], [4.941, 4.444, 16.591], [3.198, 8.508, 24.287], [3.84, 3.617, 19.009], [0.39, 1.509, 24.23], [6.079, 1.22, 15.849], [1.589, 8.487, 20.592], [1.622, 1.623, 20.67], [0.213, 3.216, 20.228], [2.87, 10.259, 22.475], [8.119, 10.26, 22.478], [5.638, 8.508, 24.24], [3.919, 6.162, 19.062], [5.44, 7.353, 13.256], [1.651, 9.55, 13.986], [6.162, 8.389, 14.542], [4.509, 0.511, 16.386], [3.504, 1.838, 16.941], [2.16, 4.928, 12.825], [1.369, 7.48, 12.919], [7.197, 10.258, 18.802], [1.99, 4.467, 16.893], [4.847, 10.208, 17.964], [3.701, 8.096, 13.862], [3.576, 5.138, 17.441], [4.411, 8.616, 20.026], [8.957, 10.37, 15.231], [10.203, 10.533, 16.466], [4.29, 10.717, 14.414], [2.89, 8.381, 18.231], [3.438, 6.693, 16.603], [5.596, 5.854, 14.136], [5.268, 3.51, 14.209], [3.284, 9.51, 16.136], [8.663, 7.836, 17.057], [6.891, 10.46, 13.894], [1.018, 6.918, 18.266], [3.135, 3.112, 14.521]]}, "notes_on_the_results": {"known_limit": "Where our DFT code holds a lanthanide's 4f shell in the core, it uses pslibrary's PAW files with an added f projector. That projector was set by agreement with VASP, so a repeat in VASP isn't wholly independent. "}, "run_times": ["melt and quench of 2 cells with the learned potential PET-MAD, 64 runs (170 atoms): 2,576 to 5,684 s each on 4 vCPUs (AMD EPYC, Intel Xeon).", "r²SCAN relaxation in our DFT code, 128 runs (170 atoms): 158 to 1,750 s each on 16 vCPUs (AMD EPYC, Intel Xeon).", "HSE06 single point in our DFT code, 4 runs (170 atoms): 580 to 999 s each on 16 vCPUs (AMD EPYC, Intel Xeon)."]}